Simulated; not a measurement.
{"series": "Responses to fields and strains: Hf0.5Zr0.5O2 with n Te on cation sites, in a cell of 32 formula units, stress-free", "what_changes": "the number n", "about": "These values are gathered from the members' own records, and the series may have further members that aren't given here. A pair of members is compared in the methods that have both. The methods disagree on it if two put it in opposite orders, each by more than any stated margin, and it's otherwise too close to tell if one is within that margin. Signs are counted likewise. A percentage is null where the mean size is within the margin. Agreement between methods doesn't show that they're right.", "quantities": [{"quantity": "the polar phase's mean static permittivity", "methods_and_checks": ["DFT, for one domain at 0 K, from structures that the learned potential PET-MAD proposed. Each functional has its own relaxations. Against measurements, the static permittivity of stress-free cells in r²SCAN+rVV10 had errors of −31 to +145% (8 values) in HfO2 and its alloys and −11 to +27% (6 values) in ZrO2 and its alloys."], "members": [{"member": "n = 0 (Hf16Zr16O64)", "r²SCAN+rVV10": 22.9, "r²SCAN": 23.6, "PBEsol": 24.2, "LDA": 22.7, "HSE06": 22.7}, {"member": "n = 1 (Zr16Hf15TeO64)", "r²SCAN+rVV10": 23.7, "r²SCAN": 24.4, "PBEsol": 25.1, "LDA": 23.6, "HSE06": 23.3}, {"member": "n = 2 (Hf15Zr15Te2O64)", "r²SCAN+rVV10": 23.9, "r²SCAN": 24.7, "PBEsol": 25.5, "LDA": 24.1, "HSE06": 23.5}, {"member": "n = 4 (Hf14Zr14Te4O64)", "r²SCAN+rVV10": 27.6, "r²SCAN": 29.3, "PBEsol": 28.3, "LDA": 26.4, "HSE06": 32.7}], "agreement": {"margin": 0.3, "all methods": {"on_each_member's_sign": {"agree": 4, "disagree": 0}, "on_each_pair's_order": {"agree": 5, "disagree": 0, "too_close_to_tell": 1}}, "r²SCAN against r²SCAN+rVV10": {"on_each_member's_sign": {"agree": 4, "disagree": 0}, "on_each_pair's_order": {"agree": 5, "disagree": 0, "too_close_to_tell": 1}, "mean_difference": 0.975, "mean_absolute_difference_as_percent_of_the_mean_size": 4.0, "mean_absolute_difference_in_changes_between_members_as_percent_of_their_mean_size": 21.7}, "PBEsol against r²SCAN+rVV10": {"on_each_member's_sign": {"agree": 4, "disagree": 0}, "on_each_pair's_order": {"agree": 5, "disagree": 0, "too_close_to_tell": 1}, "mean_difference": 1.25, "mean_absolute_difference_as_percent_of_the_mean_size": 5.1, "mean_absolute_difference_in_changes_between_members_as_percent_of_their_mean_size": 19.6}, "LDA against r²SCAN+rVV10": {"on_each_member's_sign": {"agree": 4, "disagree": 0}, "on_each_pair's_order": {"agree": 5, "disagree": 0, "too_close_to_tell": 1}, "mean_difference": -0.325, "mean_absolute_difference_as_percent_of_the_mean_size": 1.7, "mean_absolute_difference_in_changes_between_members_as_percent_of_their_mean_size": 30.1}, "HSE06 against r²SCAN+rVV10": {"on_each_member's_sign": {"agree": 4, "disagree": 0}, "on_each_pair's_order": {"agree": 5, "disagree": 0, "too_close_to_tell": 1}, "mean_difference": 1.03, "mean_absolute_difference_as_percent_of_the_mean_size": 6.2, "mean_absolute_difference_in_changes_between_members_as_percent_of_their_mean_size": 116.8}}}, {"quantity": "the polar phase's e33, in C/m²", "methods_and_checks": ["DFT, for one domain at 0 K, from structures that the learned potential PET-MAD proposed. Each functional has its own relaxations. Signs are for an axis along the polarisation, as counted from the fluorite structure. This quantity wasn't checked against measurements in HfO2 or ZrO2."], "members": [{"member": "n = 0 (Hf16Zr16O64)", "r²SCAN+rVV10": -1.52, "r²SCAN": -1.37, "PBEsol": -1.44, "LDA": -1.61, "HSE06": -1.35}, {"member": "n = 1 (Zr16Hf15TeO64)", "r²SCAN+rVV10": -1.33, "r²SCAN": -1.2, "PBEsol": -1.29, "LDA": -1.46, "HSE06": -1.17}, {"member": "n = 2 (Hf15Zr15Te2O64)", "r²SCAN+rVV10": -1.11, "r²SCAN": -0.98, "PBEsol": -1.11, "LDA": -1.28, "HSE06": -0.96}, {"member": "n = 4 (Hf14Zr14Te4O64)", "r²SCAN+rVV10": -0.79, "r²SCAN": -0.63, "PBEsol": -0.84, "LDA": -1.03, "HSE06": -0.41}], "agreement": {"margin": 0.015, "all methods": {"on_each_member's_sign": {"agree": 4, "disagree": 0}, "on_each_pair's_order": {"agree": 6, "disagree": 0}}, "r²SCAN against r²SCAN+rVV10": {"on_each_member's_sign": {"agree": 4, "disagree": 0}, "on_each_pair's_order": {"agree": 6, "disagree": 0}, "mean_difference": 0.143, "mean_absolute_difference_as_percent_of_the_mean_size": 12.0, "mean_absolute_difference_in_changes_between_members_as_percent_of_their_mean_size": 4.6}, "PBEsol against r²SCAN+rVV10": {"on_each_member's_sign": {"agree": 4, "disagree": 0}, "on_each_pair's_order": {"agree": 6, "disagree": 0}, "mean_difference": 0.0175, "mean_absolute_difference_as_percent_of_the_mean_size": 3.6, "mean_absolute_difference_in_changes_between_members_as_percent_of_their_mean_size": 17.8}, "LDA against r²SCAN+rVV10": {"on_each_member's_sign": {"agree": 4, "disagree": 0}, "on_each_pair's_order": {"agree": 6, "disagree": 0}, "mean_difference": -0.157, "mean_absolute_difference_as_percent_of_the_mean_size": 13.3, "mean_absolute_difference_in_changes_between_members_as_percent_of_their_mean_size": 20.3}, "HSE06 against r²SCAN+rVV10": {"on_each_member's_sign": {"agree": 4, "disagree": 0}, "on_each_pair's_order": {"agree": 6, "disagree": 0}, "mean_difference": 0.215, "mean_absolute_difference_as_percent_of_the_mean_size": 18.1, "mean_absolute_difference_in_changes_between_members_as_percent_of_their_mean_size": 29.0}}}, {"quantity": "the polar phase's d33 with its plane clamped, in pm/V", "methods_and_checks": ["DFT, for one domain at 0 K, from structures that the learned potential PET-MAD proposed. Each functional has its own relaxations. Signs are for an axis along the polarisation, as counted from the fluorite structure. This quantity wasn't checked against measurements in HfO2 or ZrO2."], "members": [{"member": "n = 0 (Hf16Zr16O64)", "r²SCAN+rVV10": -3.88, "r²SCAN": -3.48, "PBEsol": -3.82, "LDA": -4.16, "HSE06": -3.32}, {"member": "n = 1 (Zr16Hf15TeO64)", "r²SCAN+rVV10": -3.52, "r²SCAN": -3.14, "PBEsol": -3.52, "LDA": -3.86, "HSE06": -2.98}, {"member": "n = 2 (Hf15Zr15Te2O64)", "r²SCAN+rVV10": -2.99, "r²SCAN": -2.64, "PBEsol": -3.09, "LDA": -3.43, "HSE06": -2.53}, {"member": "n = 4 (Hf14Zr14Te4O64)", "r²SCAN+rVV10": -2.24, "r²SCAN": -1.79, "PBEsol": -2.46, "LDA": -2.9, "HSE06": -1.16}], "agreement": {"margin": 0.05, "all methods": {"on_each_member's_sign": {"agree": 4, "disagree": 0}, "on_each_pair's_order": {"agree": 6, "disagree": 0}}, "r²SCAN against r²SCAN+rVV10": {"on_each_member's_sign": {"agree": 4, "disagree": 0}, "on_each_pair's_order": {"agree": 6, "disagree": 0}, "mean_difference": 0.395, "mean_absolute_difference_as_percent_of_the_mean_size": 12.5, "mean_absolute_difference_in_changes_between_members_as_percent_of_their_mean_size": 5.9}, "PBEsol against r²SCAN+rVV10": {"on_each_member's_sign": {"agree": 4, "disagree": 0}, "on_each_pair's_order": {"agree": 6, "disagree": 0}, "mean_difference": -0.065, "mean_absolute_difference_as_percent_of_the_mean_size": 3.0, "mean_absolute_difference_in_changes_between_members_as_percent_of_their_mean_size": 17.2}, "LDA against r²SCAN+rVV10": {"on_each_member's_sign": {"agree": 4, "disagree": 0}, "on_each_pair's_order": {"agree": 6, "disagree": 0}, "mean_difference": -0.43, "mean_absolute_difference_as_percent_of_the_mean_size": 13.6, "mean_absolute_difference_in_changes_between_members_as_percent_of_their_mean_size": 22.8}, "HSE06 against r²SCAN+rVV10": {"on_each_member's_sign": {"agree": 4, "disagree": 0}, "on_each_pair's_order": {"agree": 6, "disagree": 0}, "mean_difference": 0.66, "mean_absolute_difference_as_percent_of_the_mean_size": 20.9, "mean_absolute_difference_in_changes_between_members_as_percent_of_their_mean_size": 34.5}}}, {"quantity": "the tetragonal phase's mean static permittivity", "methods_and_checks": ["DFT, for one domain at 0 K, from structures that the learned potential PET-MAD proposed. Each functional has its own relaxations. Against measurements, the static permittivity of stress-free cells in r²SCAN+rVV10 had errors of −31 to +145% (8 values) in HfO2 and its alloys and −11 to +27% (6 values) in ZrO2 and its alloys."], "members": [{"member": "n = 0 (Hf16Zr16O64)", "r²SCAN+rVV10": 60.2, "r²SCAN": 77.3, "PBEsol": 63.4, "LDA": 46.2, "HSE06": 62.9}, {"member": "n = 1 (Zr16Hf15TeO64)", "note": "In HSE06 the tetragonal cell has distorted with the cell's own period, and only 42% of the Hf and Zr that could have eight bonds keep them. That can halve its permittivity. The other methods are in a less distorted form.", "r²SCAN+rVV10": 62.1, "r²SCAN": 86.6, "PBEsol": 64.7, "LDA": 50.4, "HSE06": 30.7}, {"member": "n = 2 (Hf15Zr15Te2O64)", "note": "No value in r²SCAN+rVV10. It relaxed to a structure nearer to the polar phase."}, {"member": "n = 4 (Hf14Zr14Te4O64)", "note": "In every method the tetragonal cell has distorted with the cell's own period, and only 4 to 43% of the Hf and Zr that could have eight bonds keep them. That can halve its permittivity. In r²SCAN+rVV10 the tetragonal cell would deform if it were wholly free, so its permittivity is only that of a held cell. The other methods weren't tested for that.", "PBEsol": 45.2, "LDA": 38.9, "HSE06": 28.2}]}, {"quantity": "the monoclinic phase's mean static permittivity", "methods_and_checks": ["DFT, for one domain at 0 K, from structures that the learned potential PET-MAD proposed. Each functional has its own relaxations. Against measurements, the static permittivity of stress-free cells in r²SCAN+rVV10 had errors of −31 to +145% (8 values) in HfO2 and its alloys and −11 to +27% (6 values) in ZrO2 and its alloys."], "members": [{"member": "n = 0 (Hf16Zr16O64)", "r²SCAN+rVV10": 18.5, "r²SCAN": 18.8, "PBEsol": 19.4, "LDA": 18.5, "HSE06": 18.1}, {"member": "n = 1 (Zr16Hf15TeO64)", "r²SCAN+rVV10": 19.1, "r²SCAN": 19.4, "PBEsol": 20.2, "LDA": 19.2, "HSE06": 18.6}, {"member": "n = 2 (Hf15Zr15Te2O64)", "r²SCAN+rVV10": 19.5, "r²SCAN": 19.9, "PBEsol": 20.7, "LDA": 19.8, "HSE06": 18.9}, {"member": "n = 4 (Hf14Zr14Te4O64)", "r²SCAN+rVV10": 22.3, "r²SCAN": 22.9, "PBEsol": 23.3, "LDA": 22.2, "HSE06": 22.5}], "agreement": {"margin": 0.2, "all methods": {"on_each_member's_sign": {"agree": 4, "disagree": 0}, "on_each_pair's_order": {"agree": 6, "disagree": 0}}, "r²SCAN against r²SCAN+rVV10": {"on_each_member's_sign": {"agree": 4, "disagree": 0}, "on_each_pair's_order": {"agree": 6, "disagree": 0}, "mean_difference": 0.4, "mean_absolute_difference_as_percent_of_the_mean_size": 2.0, "mean_absolute_difference_in_changes_between_members_as_percent_of_their_mean_size": 8.5}, "PBEsol against r²SCAN+rVV10": {"on_each_member's_sign": {"agree": 4, "disagree": 0}, "on_each_pair's_order": {"agree": 6, "disagree": 0}, "mean_difference": 1.05, "mean_absolute_difference_as_percent_of_the_mean_size": 5.3, "mean_absolute_difference_in_changes_between_members_as_percent_of_their_mean_size": 8.5}, "LDA against r²SCAN+rVV10": {"on_each_member's_sign": {"agree": 4, "disagree": 0}, "on_each_pair's_order": {"agree": 6, "disagree": 0}, "mean_difference": 0.075, "mean_absolute_difference_as_percent_of_the_mean_size": 0.6, "mean_absolute_difference_in_changes_between_members_as_percent_of_their_mean_size": 11.0}, "HSE06 against r²SCAN+rVV10": {"on_each_member's_sign": {"agree": 4, "disagree": 0}, "on_each_pair's_order": {"agree": 6, "disagree": 0}, "mean_difference": -0.325, "mean_absolute_difference_as_percent_of_the_mean_size": 2.1, "mean_absolute_difference_in_changes_between_members_as_percent_of_their_mean_size": 21.2}}}]}